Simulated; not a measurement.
{"film": "amorphous In–Zn oxide (In:Zn = 1:5)", "defect": "one or two trapped holes", "series": "Trapped holes in amorphous In–Zn oxide (In:Zn = 1:5), from site to site", "method": "Plane-wave PAW DFT in our DFT code, at the one k-point (¼, ¼, ¼) and at the film's own fixed lattice. r²SCAN found the structures, with the middle of a smooth cutoff at 330 eV in the searches and then at 540 eV. HSE06, DD-PBE0 and HISS are single points at those structures, at 510 eV. DD-PBE0 has 1/ε∞ = 0.253 of exact exchange, by the film's calculated ε∞, and HISS is a double range-separated hybrid. An even number of electrons was relaxed without spin, and then tested for a lower magnetic state in r²SCAN, but not in the hybrids. \"HSE06, relaxed\" is no single point, but has each structure converged again in HSE06. At each charge DFT relaxed starting structures about the site. Where a first round of those gave a form of the wanted sort, with an even number of electrons, a learned potential proposed more. The lowest form of that sort was taken, which needn't be the lowest in the cell. Where hops were searched, it then settled, step by step, into any lower minimum that it reaches with its charge kept, either over less than 0.2 eV or, if that minimum is no hop away, by a way no higher than its lowest hop. The film wasn't annealed about it. No atom comes or goes, and charge 0 is the perfect film. At +2 two O are bonded, as a peroxide. The first starts lay within about 3.5 Å of the chosen O, and were followed wherever they relaxed to. At +1 one hole is trapped, within 4.2 Å of the chosen O, and may lie on other atoms. A single hole counts as trapped if two atoms have at least 0.45 of its spin in r²SCAN, by Hirshfeld's moments. r²SCAN tends to spread a hole, and to distort the film too little about it. It may find none where a hybrid would, and the hybrids' single points may bind one too weakly. That, or a missed form, would make the correlation energy U too low. So a hole was also relaxed in HSE06 directly, with the metals pushed back from one O near the defect, and the spin set there. It began from r²SCAN's lowest minimum, or from the form with no hole, and r²SCAN's starts may include its result. In \"HSE06, relaxed\", levels and comparisons between sites take the lower of the two forms, unless that hole went over 4.2 Å away. Where it's over 0.1 eV the lower, those comparisons leave out the other methods' values that involve this charge, as a film's means always do. They leave out those values in every method where HSE06's hole didn't stay at the defect, and r²SCAN's lies over 0.2 eV above one that spread or went elsewhere. A formation energy has the Fermi level at the same method's conduction edge and has Kumagai and Oba's correction for a charge's images. A level (q/q′) is the Fermi level at which those charges' lowest forms tie. Unless they say otherwise, levels are counted from the same method's conduction edge in the perfect cell, with its atoms at rest, so a positive one is in the band. The valence edge is that cell's highest filled level, and a level under it means that the holes would rather be in the band. Two charges' forms may lie at different places, and what is calculated from both then includes the energy of that move. The edges are from a 2×2×2 mesh through Γ. Electrons that spread over more than a quarter of the atoms are the band's, and give no value. Atoms' charges and spins, lengths and harmonic wavenumbers are r²SCAN's, the last with all but the defect's own atoms held. A free energy adds the ideal gases, those atoms' modes and an O₂'s spin states, less the chosen O's three modes for each O of the film that those atoms include or replace, and no other change in the film's vibrations or edges. To see whether the glass itself had relaxed, each of r²SCAN's forms was undone and relaxed, which can miss a gain. A form one hop away wasn't, and may include one. It's the end of a hop that was recorded, and others may end lower. In, Ga and Zn count as bonded to O, F or N within 2.65, 2.35 and 2.5 Å, and to Cl within 0.35 more. Two anions are bonded within 2.1 Å, or 2.3 with Cl. A metal's count of O leaves out an added O₂. Its bond to O is broken or made if it passes that length by 0.15 Å on both sides. Coordinates are in Å from the middle of the defect's anions, or from the O that has most of a lone hole, as are a form's distances to the chosen site and to other forms. The film's change leaves out any atom that is added or taken out, with its bonds.", "film's_making": "The film is modelled by 6 cubic, periodic and stoichiometric cells of 150 atoms, with no surface and no hydrogen of their own. A learned potential cooled each from a melt, at 30 K/ps from 1,900 to 700 K, at no pressure. Most compositions were cooled more slowly, but those like this one then tend to crystallise. 2 more of this film's cells were dropped for beginning to crystallise. r²SCAN relaxed the cells to zero pressure, though a cube keeps a shear stress of about 1 GPa, and aged them: it put a vacancy (neutral, and +2) or a proton at each O, or a hydride beside each metal atom, relaxed, undid that and relaxed again, and kept any form that was over 0.04 eV lower with no O–O or metal–metal bond. A wider search can still find lower ones. A sputtered or ALD film isn't made so, and its structure may differ.", "known_errors": "At 30 sites of ten such defects in three compositions, r²SCAN's search was repeated with up to twice the starts and other random shakes. Of their 55 forms, 51 kept their energy within 0.05 eV. The other four differed by 0.3 to 0.5 eV (20 to 35% of r²SCAN's mean gap), two each way, so a search can miss a lower form. In cells four times as large, relaxed again in r²SCAN at the lower cutoff and with no new search, 55 formation energies moved by 0.13 eV, and 39 levels by 0.12 (root mean squares; both about 9% of that gap). Those of charged added O, of two holes and of two trapped electrons moved by up to 0.5. One lone hole spread further there. At the same structures, 16 r²SCAN levels differed in VASP by 0.04 eV, and 47 formation energies by 0.08 (root mean squares; 3 and 6% of that gap). From each method's conduction edge, 27 two-electron levels of added O, and of N, F or Cl in an O's place, lay on average 0.60 eV higher in r²SCAN than in the RPA with G₀W₀'s edge, and 0.42 higher in HSE06 (20 and 14% of G₀W₀'s gap). DD-PBE0's and HISS's differed from the RPA's by 2 and 4% of it (root mean squares).", "lab_check": "No energy or level of this defect in an amorphous film was compared with a measurement, so those and their trends with composition are unchecked. We found no sound measured energy of a peroxide of In, Ga or Zn. In crystals, the enthalpies of making Li₂O₂, SrO₂ and BaO₂ from their metals' oxides and O₂ were compared with measured ones, at 298 K and with r²SCAN's harmonic modes. HSE06's were too high by 0.29 eV for each added O (a root mean square; 49% of their size), which misses our bar of 0.2 eV, DD-PBE0's by 49%, HISS's by 41% and r²SCAN's by 27%. HSE06's changes between metals were off by 17% of the measured changes, within our bar of 50%. In crystalline β-Ga₂O₃ a spin resonance is put down to a hole that traps itself on one O, though that is disputed. r²SCAN's search found none there, which is a miss. HSE06's direct relaxation was added after that, and so doesn't count, but traps one, with its level 0.14 eV (3% of the gap) over the valence edge. HSE06's gap of amorphous InGaZnO₄ is 21% under measured ones, and DD-PBE0's and HISS's are 8 to 9% over.", "cell": {"atoms": "In12 Zn60 O78", "side_Å": 12.31, "film's_density_g/cm³": 5.92}, "site": "cell 1, site 117, an O that was chosen for having the largest share of its cell's highest filled level in r²SCAN", "that_O_in_the_perfect_film": {"its_metals_(and_how_many_O_each_has)": "Zn at 1.89 Å (4 O), Zn at 1.91 Å (4 O), Zn at 1.93 Å (4 O)", "Bader_charge_e": -1.25, "electron's_potential_energy_over_the_mean_at_O_eV": 0.77, "atoms_within_3.5_Å_of_it_xyz": "O 0.00 0.00 0.00; Zn 0.98 0.60 1.50; Zn -1.69 -0.59 0.67; Zn -0.41 1.49 -1.15; O -1.46 0.30 -2.41; Zn 0.27 -0.64 -2.76; O 1.91 -1.30 -1.82; O -1.15 2.78 0.16; O 1.37 -0.94 2.64; Zn 3.07 -0.36 -0.44; O 2.83 0.99 0.93; O -3.15 0.62 0.11; O 0.15 1.82 2.82; O -2.00 -2.57 0.83; O -2.26 -0.46 2.61"}, "cell's_gap_eV": {"r²SCAN": 0.92, "HSE06": 2.04, "DD-PBE0": 2.76, "HISS": 2.92, "HSE06, relaxed": 2.07}, "calculated_static_permittivity_in_the_correction": 12.1, "charges": [{"charge": "+2", "starting_structures": "47, of which 4 shared their charge with a band, or had no bond to hold it", "it_is": "a peroxide ion", "bonds": ["O–O at 1.502 Å"], "its_anions": [{"atom": "O", "its_metals_(and_how_many_O_each_has)": "Zn at 2.03 Å (5 O), Zn at 2.09 Å (4 O), Zn at 2.17 Å (4 O)", "Bader_charge_e": -0.72}, {"atom": "O", "its_metals_(and_how_many_O_each_has)": "Zn at 2.03 Å (4 O), Zn at 2.11 Å (4 O), Zn at 2.19 Å (5 O)", "Bader_charge_e": -0.69}], "from_the_chosen_site_Å": 2.01, "film's_change": {"furthest_move": "O by 1.26 Å", "move_over_0.5_Å": "3 O and 2 Zn", "bonds_broken": "2 Zn–O", "bonds_made": "3 Zn–O"}, "atoms_within_3.5_Å_xyz": "O -0.31 0.67 0.15; O 0.31 -0.67 -0.15; Zn -0.04 -0.35 -2.22; Zn 1.67 -1.13 1.29; Zn -2.18 0.57 0.95; Zn 0.59 1.72 1.73; Zn -1.14 -2.31 0.00; Zn -1.50 1.83 -1.24; O -2.56 -1.01 -0.20; O 0.88 0.01 2.67; O 1.25 1.01 -2.60; O -0.67 -2.15 -2.20; O 2.22 2.26 0.83; O -1.78 0.62 -2.69; Zn 2.35 1.94 -1.25; O -1.14 2.33 2.21; O -1.55 -2.16 2.19", "its_own_atoms'_wavenumbers_cm⁻¹": [804, 459, 403, 343, 295, 223], "formation_energy_eV": {"r²SCAN": 2.78, "HSE06": 3.27, "DD-PBE0": 3.91, "HISS": 4.3, "HSE06, relaxed": 3.3}, "of_which_the_images'_correction_in_r²SCAN_eV": 0.51}, {"charge": "+1", "starting_structures": "12, of which 12 spread the hole over many atoms", "no_form_in_r²SCAN": "r²SCAN found none here.", "the_hole_as_it_relaxed_in_HSE06_directly,_with_that_method's_lengths_and_spins": {"atoms_with_at_least_0.1_of_the_hole's_spin": [{"atom": "O", "its_metals_(and_how_many_O_each_has)": "Zn at 1.95 Å (4 O), Zn at 1.97 Å (4 O), Zn at 2.02 Å (4 O)", "spin": 0.74}, {"atom": "O", "its_metals_(and_how_many_O_each_has)": "Zn at 1.96 Å (4 O), Zn at 1.98 Å (4 O), Zn at 2.01 Å (4 O), Zn at 2.05 Å (4 O)", "spin": 0.13, "from_the_first_Å": 2.65}], "from_the_chosen_site_Å": 0.32, "from_the_other_charges'_forms_Å": {"+2": 1.7}, "film's_change": {"furthest_move": "O by 0.32 Å"}, "formation_energy_eV": {"HSE06, relaxed": 1.75}}}], "levels_from_the_conduction_edge_eV": {"(+2/0)": {"r²SCAN": -1.39, "HSE06": -1.64, "DD-PBE0": -1.96, "HISS": -2.15, "HSE06, relaxed": -1.65}, "(+2/+1)": {"HSE06, relaxed": -1.54}, "(+1/0)": {"HSE06, relaxed": -1.75}}, "those_levels_over_the_valence_edge_eV": {"(+2/0)": {"r²SCAN": -0.47, "HSE06": 0.41, "DD-PBE0": 0.8, "HISS": 0.77, "HSE06, relaxed": 0.42}, "(+2/+1)": {"HSE06, relaxed": 0.53}, "(+1/0)": {"HSE06, relaxed": 0.31}}, "correlation_energy_U,_the_second_electron's_level_less_the_first's_eV": {"HSE06, relaxed": -0.21}, "notes": ["In r²SCAN the level (+2/0) is under the valence edge, so that charge's holes would rather be in the band."], "note_on_the_runs": "A run of rough relaxations has up to four, with the time of all and the steps of the longest.", "run_times": ["rough r²SCAN relaxations of a search, in our DFT code, 31 runs (150 atoms): 176 to 1,505 s each on 4 vCPUs (AMD EPYC, Intel Xeon).", "relaxations with a learned potential, and not DFT (150 atoms): 5 s on one shared H100.", "r²SCAN relaxation and single point, in our DFT code (150 atoms): 229 s on 8 vCPUs (AMD EPYC).", "single points in HSE06, DD-PBE0, HISS, with the search for lower states, in our DFT code (150 atoms): 36 s on one H100.", "HSE06 relaxation and single point, in our DFT code, 2 runs (150 atoms): 21 to 48 s each on one H100.", "r²SCAN force constants by finite differences, in our DFT code, 2 runs (150 atoms): 322 to 343 s each on 8 vCPUs (AMD EPYC, Intel Xeon).", "r²SCAN relaxation and single point, in our DFT code (150 atoms): 10 s on one H200.", "rough r²SCAN relaxations of a search, in our DFT code (150 atoms): 7 s on one H200.", "single points in HSE06, DD-PBE0, HISS, with the search for lower states, in our DFT code (150 atoms): 33 s on one H200.", "HSE06 relaxation and single point, in our DFT code (150 atoms): 16 s on one H200.", "single points in r²SCAN, HSE06, DD-PBE0, HISS, with the search for lower states, in our DFT code (150 atoms): 91 s on one H200.", "single points in HSE06, with the search for lower states, in our DFT code (150 atoms): 30 s on one H200."]}